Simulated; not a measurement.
{"material": "amorphous SiO₂/largely crystalline HfO₂ with an oxide layer of 50% Ba and 50% Yb", "family": "dipole layers between amorphous silica and largely crystalline hafnia", "design": {"dopant": "Ba", "codopant": "Yb", "share": 50}, "added_cations_1e14_per_cm2": {"Ba": 3.63, "Yb": 3.63}, "method": "Learned potentials made this structure. NEP89 quenched the two films, and PET-MAD relaxed them, and then, with every mass set to 25 u, melted the middle of the stack at 5000 K, held it at 3200 K for 4.5 ps, cooled it to 1400 K in 9 ps and then to 100 K, and relaxed it. r²SCAN in VASP at 420 eV (PAW, Γ point, dipole correction) then relaxed it for up to 12 steps, towards 0.12 eV/Å. Atoms tagged 0 stayed where the potentials put them, and those tagged 2 moved as one body. A threshold shift is the vacuum step of a blank, which is the same stack with a layer of HfO₂, less this stack's. The learned potential is poor for open 4f shells, so it melted Lu in place of Yb, and only the DFT relaxation tells the two apart. There Yb is trivalent, with its 4f electrons held in the core, so their levels are left out of the gap. Our DFT code has no PAW file of Eu, Gd or Yb with 4f in the core, so VASP calculated these cells. The undoped ones are our DFT code's.", "check_against_measurements": "This method missed its check: for six elements, differences between mean shifts were 0.32 V off, where 0.25 was allowed and predicting no change gives 0.44. That supports a large change's direction, and not its size. The other quantities are unchecked. No measured shift was compared for Ba. No measured shift was compared for Yb.", "limits": "There is no silicon channel, gate metal or fixed charge, and the layer was put at the interface by hand. The potentials have no explicit long-range electrostatics. PET-MAD's energies favour large dipoles more than r²SCAN's do, so it probably exaggerates differences between layers. The slab's free faces can set its gap. The melt's height is fixed by an assumed volume for each oxide, which the added thickness mostly repeats.", "note": "This is one small glass. Its step scatters from glass to glass by 0.6 to 1.2 V, depending on the layer, so only the mean of many is a prediction. A state's shares are of its weight inside VASP's PAW spheres, and another division would give other shares.", "zero_of_the_shifts": "The blank only adds HfO₂ to HfO₂, which should shift nothing, yet its vacuum step lies 0.26 ± 0.05 V from that of the stack with no layer, for an unknown cause. So the zero of these shifts is unsure by about that much, and those from the blank were mostly more negative than the measured ones.", "threshold_shift_of_all_cells_V": {"mean": -0.922, "standard_error": 0.08, "cells": 127, "mean_from_the_stack_with_no_layer": -0.654}, "r2SCAN": {"vacuum_step_hafnia_less_silica_eV": -0.601, "slab_gap_eV": 4.048, "highest_filled_state_shares": {"Si": 0.0, "O": 0.95, "Hf": 0.05, "Ba": 0.0, "Yb": 0.0}, "lowest_empty_state_shares": {"Si": 0.05, "O": 0.33, "Hf": 0.12, "Ba": 0.17, "Yb": 0.34}, "threshold_shift_V": -1.182, "largest_force_left_eV_per_angstrom": 0.208, "dopants": {"Ba": {"effective_coordination_number": 5.54, "oxygen_bond_angstrom": 2.733, "share_of_its_oxygens_on_Si": 0.57, "share_of_its_oxygens_on_Hf": 0.57}, "Yb": {"effective_coordination_number": 4.66, "oxygen_bond_angstrom": 2.145, "share_of_its_oxygens_on_Si": 0.47, "share_of_its_oxygens_on_Hf": 0.53}}, "Si_O_Si_bridges": 41, "oxygens_on_one_Si": 15, "O_O_bonds": 0}, "structure_from_the_learned_potentials": {"cell_angstrom": [10.5, 10.5, 30.0], "elements": "Si Si Si O O Si O Si O O O O O Si O Si O Si O O O Si O O Si O O O O O Si Si Si O Si Si O Si O O O O Si O Si O O O O O Si Si O O O Si Si O O O Si O O Si O O O O O O O O O O Hf O Hf Hf Hf O O Hf O O O O O O Hf Hf O Hf Hf O O Hf Hf O O Hf Hf Hf O O O Hf O Hf O Hf Hf O O O O O Hf O O Hf O O O O O O O O O O Hf O O O O O Hf O O Hf O O O Hf O O Ba O Ba Yb O Yb O Ba Yb O Ba O O Yb O O", "tags": "011111111000010101011101111100100011001111100111110000000001000010010111211122221121122112212122121221212111221211121122111121211211222121222221111111111111111111", "positions_angstrom": [[6.223, 4.49, 6.795], [6.205, 4.281, 9.872], [8.397, 2.559, 10.997], [3.152, 1.157, 12.957], [7.857, 9.832, 12.797], [1.186, 5.7, 11.056], [0.987, 4.937, 9.627], [9.483, 9.69, 12.965], [0.05, 5.273, 12.07], [4.187, 0.811, 6.144], [7.568, 8.087, 6.246], [6.368, 3.982, 8.323], [7.666, 4.291, 6.047], [5.842, 6.57, 14.076], [9.73, 7.758, 7.727], [10.142, 5.205, 16.306], [4.166, 2.169, 8.338], [8.043, 9.795, 19.844], [9.373, 4.705, 7.981], [8.543, 2.907, 12.562], [8.664, 5.148, 16.998], [3.594, 0.068, 11.891], [4.89, 8.663, 6.599], [5.193, 6.768, 15.532], [6.472, 9.066, 12.291], [4.627, 6.902, 10.465], [6.969, 5.683, 10.082], [6.398, 9.902, 10.828], [3.679, 10.112, 8.438], [10.27, 10.38, 7.455], [7.362, 10.456, 9.683], [9.988, 9.17, 8.468], [6.169, 7.696, 7.055], [6.127, 0.39, 8.62], [6.23, 7.133, 10.117], [4.199, 5.666, 11.456], [9.416, 6.224, 5.697], [9.2, 7.764, 6.192], [9.585, 3.299, 10.221], [2.65, 5.289, 11.672], [4.824, 9.698, 12.611], [10.276, 9.257, 11.575], [1.125, 8.85, 10.731], [8.571, 9.499, 9.146], [10.389, 3.931, 8.994], [6.888, 7.68, 11.478], [8.309, 1.08, 10.403], [6.893, 3.089, 10.683], [1.325, 7.278, 10.876], [6.994, 9.73, 18.658], [9.216, 4.729, 6.351], [3.746, 9.859, 6.818], [6.428, 7.874, 8.678], [5.076, 3.48, 6.189], [2.205, 9.547, 6.277], [0.645, 10.102, 6.121], [0.906, 2.618, 6.452], [0.977, 9.071, 9.089], [0.717, 1.18, 5.649], [4.782, 4.353, 10.663], [3.995, 2.358, 6.718], [5.842, 6.102, 6.756], [2.51, 2.918, 6.326], [4.596, 0.791, 9.101], [4.265, 0.948, 10.664], [0.59, 2.769, 8.072], [10.373, 3.712, 5.775], [2.42, 9.624, 11.307], [10.183, 8.895, 5.426], [9.775, 8.784, 14.29], [0.881, 4.485, 17.078], [4.848, 5.885, 12.928], [9.751, 4.639, 22.752], [2.542, 3.565, 18.76], [8.134, 4.826, 19.079], [2.608, 8.913, 18.704], [1.002, 0.504, 23.045], [6.251, 8.413, 24.142], [2.747, 3.166, 24.144], [6.251, 9.887, 22.752], [4.526, 3.392, 20.574], [9.821, 2.265, 20.46], [6.25, 1.914, 22.559], [0.97, 0.764, 20.954], [6.587, 3.662, 18.638], [4.499, 1.87, 24.517], [1.001, 1.875, 24.517], [4.425, 0.762, 20.848], [6.148, 2.379, 20.259], [9.75, 3.168, 24.144], [2.752, 9.889, 22.758], [9.753, 7.499, 20.544], [6.248, 3.165, 24.143], [6.693, 6.44, 18.694], [1.001, 7.123, 24.517], [9.754, 8.417, 24.146], [4.333, 10.195, 18.965], [2.751, 1.917, 22.558], [4.66, 8.565, 20.162], [4.5, 0.503, 23.043], [4.498, 5.751, 23.037], [0.945, 10.102, 19.28], [6.254, 7.163, 22.555], [2.383, 6.424, 18.592], [7.996, 1.87, 24.515], [10.214, 10.42, 15.54], [8.029, 3.258, 20.616], [2.862, 2.311, 20.455], [8.002, 7.12, 24.51], [1.0, 5.756, 23.041], [6.182, 7.209, 20.453], [0.997, 4.317, 24.57], [5.448, 1.394, 18.581], [1.056, 3.359, 20.772], [8.458, 0.167, 16.228], [4.499, 4.311, 24.565], [1.668, 7.816, 17.02], [1.119, 6.072, 20.938], [9.757, 1.919, 22.56], [2.751, 8.415, 24.144], [4.454, 6.144, 20.84], [0.54, 9.447, 17.183], [1.05, 8.54, 20.64], [8.067, 0.677, 20.716], [7.999, 4.312, 24.566], [8.028, 5.989, 20.889], [9.753, 9.889, 22.757], [7.794, 8.524, 20.843], [10.259, 1.212, 18.734], [6.25, 4.636, 22.752], [2.817, 7.449, 20.364], [0.904, 1.526, 15.716], [4.502, 7.118, 24.51], [2.749, 7.166, 22.557], [9.761, 7.169, 22.558], [5.555, 0.642, 15.068], [7.999, 5.751, 23.039], [4.965, 9.582, 17.136], [2.747, 4.639, 22.755], [8.0, 0.501, 23.044], [4.503, 9.56, 24.569], [7.999, 9.561, 24.569], [1.003, 9.565, 24.574], [1.028, 4.889, 19.285], [2.669, 8.389, 15.53], [9.512, 9.248, 19.359], [4.618, 4.964, 17.84], [10.078, 4.521, 14.833], [7.94, 7.684, 16.638], [6.518, 0.611, 16.911], [0.109, 6.782, 16.253], [1.108, 2.375, 17.571], [7.2, 5.724, 14.055], [1.068, 2.624, 13.405], [4.566, 9.172, 15.096], [9.884, 3.697, 18.951], [5.708, 2.057, 13.149], [6.184, 8.182, 13.779], [9.901, 6.319, 18.999], [8.898, 4.906, 13.237], [2.568, 0.955, 18.814], [10.093, 0.598, 13.5]]}, "structure_after_r2SCAN": {"cell_angstrom": [10.5, 10.5, 30.0], "elements": "Si Si Si O O Si O Si O O O O O Si O Si O Si O O O Si O O Si O O O O O Si Si Si O Si Si O Si O O O O Si O Si O O O O O Si Si O O O Si Si O O O Si O O Si O O O O O O O O O O Hf O Hf Hf Hf O O Hf O O O O O O Hf Hf O Hf Hf O O Hf Hf O O Hf Hf Hf O O O Hf O Hf O Hf Hf O O O O O Hf O O Hf O O O O O O O O O O Hf O O O O O Hf O O Hf O O O Hf O O Ba O Ba Yb O Yb O Ba Yb O Ba O O Yb O O", "tags": "011111111000010101011101111100100011001111100111110000000001000010010111211122221121122112212122121221212111221211121122111121211211222121222221111111111111111111", "positions_angstrom": [[6.223, 4.49, 6.795], [6.268, 4.258, 9.881], [8.478, 2.52, 11.013], [3.316, 1.114, 13.016], [7.953, 9.731, 12.797], [1.271, 5.695, 11.016], [1.01, 4.933, 9.593], [9.57, 9.5, 12.966], [0.094, 5.357, 12.015], [4.187, 0.811, 6.144], [7.568, 8.087, 6.246], [6.368, 3.982, 8.323], [7.666, 4.291, 6.047], [5.938, 6.45, 14.063], [9.73, 7.758, 7.727], [10.381, 4.983, 16.283], [4.166, 2.169, 8.338], [8.296, 9.522, 19.811], [9.373, 4.705, 7.981], [8.698, 2.794, 12.581], [8.907, 4.905, 16.985], [3.681, 0.022, 11.922], [4.89, 8.663, 6.599], [5.327, 6.668, 15.533], [6.55, 8.997, 12.283], [4.677, 6.848, 10.477], [7.026, 5.665, 10.038], [6.45, 9.91, 10.862], [3.679, 10.112, 8.438], [10.27, 10.38, 7.455], [7.368, 10.452, 9.68], [9.988, 9.17, 8.468], [6.169, 7.696, 7.055], [6.127, 0.39, 8.62], [6.268, 7.097, 10.099], [4.252, 5.598, 11.46], [9.416, 6.224, 5.697], [9.2, 7.764, 6.192], [9.646, 3.275, 10.232], [2.703, 5.206, 11.642], [4.9, 9.604, 12.617], [10.326, 9.098, 11.547], [1.205, 8.809, 10.714], [8.571, 9.499, 9.146], [10.389, 3.931, 8.994], [6.975, 7.658, 11.419], [8.336, 1.068, 10.382], [7.0, 3.123, 10.732], [1.538, 7.254, 10.793], [7.303, 9.429, 18.578], [9.216, 4.729, 6.351], [3.746, 9.859, 6.818], [6.428, 7.874, 8.678], [5.076, 3.48, 6.189], [2.205, 9.547, 6.277], [0.645, 10.102, 6.121], [0.906, 2.618, 6.452], [0.977, 9.071, 9.089], [0.717, 1.18, 5.649], [4.847, 4.3, 10.659], [3.995, 2.358, 6.718], [5.842, 6.102, 6.756], [2.51, 2.918, 6.326], [4.596, 0.791, 9.101], [4.312, 0.907, 10.673], [0.59, 2.769, 8.072], [10.373, 3.712, 5.775], [2.445, 9.647, 11.338], [10.183, 8.895, 5.426], [9.858, 8.528, 14.247], [1.102, 4.203, 17.026], [4.894, 5.811, 12.937], [10.003, 4.373, 22.7], [2.769, 3.302, 18.737], [8.388, 4.56, 19.056], [2.859, 8.651, 18.681], [1.254, 0.238, 22.993], [6.503, 8.146, 24.09], [2.999, 2.9, 24.093], [6.503, 9.62, 22.701], [4.776, 3.112, 20.526], [10.078, 2.01, 20.433], [6.502, 1.648, 22.508], [1.223, 0.499, 20.92], [6.864, 3.374, 18.607], [4.751, 1.603, 24.466], [1.252, 1.608, 24.466], [4.642, 0.487, 20.821], [6.421, 2.123, 20.252], [10.002, 2.902, 24.093], [3.004, 9.623, 22.707], [10.006, 7.233, 20.517], [6.499, 2.898, 24.092], [6.946, 6.158, 18.683], [1.252, 6.856, 24.466], [10.006, 8.151, 24.094], [4.557, 9.947, 18.959], [3.003, 1.65, 22.507], [4.918, 8.291, 20.104], [4.752, 0.236, 22.992], [4.75, 5.484, 22.986], [1.192, 9.831, 19.261], [6.506, 6.896, 22.504], [2.61, 6.166, 18.564], [8.248, 1.603, 24.464], [10.46, 10.108, 15.512], [8.294, 3.006, 20.596], [3.101, 2.048, 20.428], [8.253, 6.853, 24.459], [1.252, 5.489, 22.99], [6.432, 6.951, 20.427], [1.248, 4.05, 24.519], [5.742, 1.101, 18.62], [1.304, 3.092, 20.739], [8.737, -0.108, 16.227], [4.751, 4.044, 24.514], [1.93, 7.593, 17.002], [1.367, 5.803, 20.897], [10.008, 1.652, 22.509], [3.003, 8.148, 24.092], [4.705, 5.888, 20.792], [0.757, 9.169, 17.191], [1.312, 8.263, 20.599], [8.294, 0.413, 20.672], [8.251, 4.046, 24.515], [8.28, 5.728, 20.854], [10.005, 9.623, 22.706], [8.03, 8.254, 20.806], [10.515, 0.949, 18.729], [6.502, 4.37, 22.7], [3.065, 7.184, 20.331], [1.105, 1.235, 15.7], [4.754, 6.851, 24.459], [3.001, 6.9, 22.506], [10.013, 6.902, 22.507], [5.782, 0.472, 15.098], [8.251, 5.485, 22.988], [5.21, 9.386, 17.131], [2.999, 4.372, 22.704], [8.252, 0.234, 22.993], [4.754, 9.293, 24.517], [8.251, 9.295, 24.518], [1.255, 9.298, 24.523], [1.273, 4.631, 19.257], [2.814, 8.298, 15.488], [9.784, 8.992, 19.385], [4.849, 4.684, 17.919], [10.249, 4.359, 14.784], [8.157, 7.454, 16.667], [6.803, 0.392, 16.931], [0.388, 6.546, 16.249], [1.311, 2.11, 17.544], [7.266, 5.552, 14.02], [1.159, 2.435, 13.434], [4.746, 9.015, 15.117], [10.141, 3.43, 18.924], [5.938, 1.872, 13.197], [6.285, 8.052, 13.733], [10.147, 6.053, 18.98], [9.036, 4.825, 13.226], [2.81, 0.695, 18.785], [10.257, 0.363, 13.519]]}, "run_times": ["melt and quench of 2 cells with the learned potential PET-MAD, 64 runs (162 atoms): 2,030 to 5,521 s each on 4 vCPUs (AMD EPYC, Intel Xeon).", "r²SCAN relaxation in VASP, 128 runs (162 atoms): 865 to 6,816 s each on 16 vCPUs (AMD EPYC, Intel Xeon).", "HSE06 single point in VASP, 4 runs (162 atoms): 1,138 to 2,024 s each on 16 vCPUs (AMD EPYC, Intel Xeon)."]}